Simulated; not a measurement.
{"formula": "C5H6O4Zn", "space_group": "P2/c", "property": "relaxed structure and formation energy", "method": {"name": "r²SCAN+rVV10", "program": "dft", "known_error": "On molecular and organic crystals with hydrogen in our tests, none with a Hubbard U, it put 14 formation energies 0.1 eV per atom below their measured enthalpies, and made volumes 5% too small, on average. Its competing phases and elements may have used any of our builds. Put on one zero, their energies agreed within 0.13 meV per atom in nine of ten, but about one magnetic run in fifty ended in another state."}, "notes": ["The hull is built from a list of measured and predicted phases of these elements, in the same method. Most of those were relaxed by a learned potential and then loosely by DFT, which in a few left the potential's cell as it was.", "The formation energy leaves out zero-point energy, which matters with so much hydrogen.", "An organic compound can lie far above the hull and still keep, since its bonds change only over high barriers.", "The groups are judged by their atoms' distances, and leave out bonds to metals.", "A label such as H1 counts that element's sites, in the structure's order.", "The formation energy is relative to hcp Zn, H₂ molecules, graphite and O₂ molecules.", "Our list of phases has no other structure of this formula, so none was compared.", "The gap in r²SCAN+rVV10 is typically 20 to 30% too narrow, by our tests."], "caution": "Some of these results are doubtful; see the notes after them.", "values": {"formation_energy_eV_per_atom": -0.703, "energy_above_hull_meV_per_atom": 105, "cohesive_energy_eV_per_atom": 4.81, "band_gap_eV": 5.32, "gap_is_direct": false, "least_direct_gap_eV": 5.42, "density_g_per_cm3": 2.22, "volume_Å3_per_atom": 9.14, "magnetic_order": "none", "covalent_groups_of_non_metals_per_formula_unit": {"C5H6O4": 1}, "dimensions_of_bonding": 3, "is_polar": false, "nearest_neighbours_Å": {"H–C": 1.09, "C–O": 1.26, "Zn–O": 1.95}, "neighbours": {"Zn": "5 O (4 at 1.95 to 1.97 and 1 at 2.70 Å) [ZnO₄ tetrahedron, angles 99 to 122°; 1 more O at 2.88 Å]", "H1, H2, H3, H4, H5 and H6": "1 C at 1.09 to 1.10 Å", "C1, C2, C3 and C6": "2 H at 1.09 to 1.10 Å (104 to 107° apart) and 2 C at 1.50 to 1.52 Å (C–C–C 110 to 116°)", "C4 and C5": "2 O at 1.26 to 1.27 Å (120 to 121° apart) and 1 C at 1.50 Å", "O1, O2 and O4": "1 C at 1.26 to 1.27 Å and 1 Zn at 1.95 to 1.97 Å (C–O–Zn 110 to 132°)", "O3": "1 C at 1.27 Å and 2 Zn at 1.96 and 2.70 Å"}, "shortest_distances_of_other_pairs_Å": {"Zn–C": 2.68}, "lowest_mixture_of_other_formulas": [{"formula": "H2O", "space_group": "R-3", "share_of_atoms": 0.562, "formation_energy_eV_per_atom": -1.067, "structure_is_from": "the Materials Project"}, {"formula": "C", "share_of_atoms": 0.312}, {"formula": "ZnO", "space_group": "P6_3mc", "share_of_atoms": 0.125, "formation_energy_eV_per_atom": -1.665, "structure_is_from": "the Materials Project"}], "energy_above_that_mixture_meV_per_atom": 105}, "measured": ["Measured at an unlisted temperature: a = 13.933 Å, b = 4.782 Å, c = 9.281 Å and β = 90.62° (Zheng et al., Zeitschrift für Kristallographie - New Crystal Structures 215, 535, 2000; COD 8101338). The relaxed volume is 5.4% smaller. In the measured cell, the relaxed fractional coordinates put every atom but H within 0.14 Å of its measured place, and every H within 0.32 Å. A measured place of H is often rough, above all where it was found with X-rays, which hardly see H and put it too near the atom that it is bonded to.", "Measured: volume 9.66 Å³/atom (293 K, diffraction)."], "structure": {"cell": {"a": 13.613, "b": 4.729, "c": 9.09, "beta": 89.23}, "sites": [["Zn", "4g", 0.2471, 0.0186, 0.5032], ["H", "4g", 0.03, 0.2404, 0.4075], ["H", "4g", 0.0413, 0.2873, 0.6759], ["H", "4g", 0.1136, 0.2521, 0.2622], ["H", "4g", 0.3769, 0.4472, 0.6037], ["H", "4g", 0.4568, 0.1593, 0.5931], ["H", "4g", 0.4637, 0.3818, 0.3308], ["C", "2e", 0, 0.573, 0.25], ["C", "2f", 0.5, 0.5192, 0.25], ["C", "4g", 0.0703, 0.388, 0.3361], ["C", "4g", 0.1419, 0.4549, 0.9301], ["C", "4g", 0.3534, 0.1411, 0.7675], ["C", "4g", 0.4226, 0.3079, 0.6706], ["O", "4g", 0.1302, 0.1915, 0.9476], ["O", "4g", 0.2126, 0.4175, 0.4903], ["O", "4g", 0.2832, -0.0034, 0.2108], ["O", "4g", 0.3646, 0.1396, 0.9053]], "relaxed_in": "r²SCAN+rVV10", "before_relaxation": {"source": "a measured one from the Crystallography Open Database", "space_group": "P2/c", "cell": {"a": 13.933, "b": 4.782, "c": 9.281, "beta": 90.62}, "sites": [["Zn", "4g", 0.249, 0.0093, 0.4933], ["H", "4g", 0.03, 0.252, 0.38], ["H", "4g", 0.035, 0.318, 0.683], ["H", "4g", 0.109, 0.266, 0.272], ["H", "4g", 0.391, 0.396, 0.598], ["H", "4g", 0.454, 0.138, 0.596], ["H", "4g", 0.471, 0.431, 0.331], ["C", "2e", 0, 0.56, 0.25], ["C", "2f", 0.5, 0.5422, 0.25], ["C", "4g", 0.0702, 0.3784, 0.3333], ["C", "4g", 0.1453, 0.4663, 0.9218], ["C", "4g", 0.3542, 0.1291, 0.759], ["C", "4g", 0.4248, 0.2866, 0.6677], ["O", "4g", 0.1352, 0.2052, 0.9381], ["O", "4g", 0.2142, 0.4051, 0.4785], ["O", "4g", 0.2852, 0.0017, 0.198], ["O", "4g", 0.3629, 0.1306, 0.894]]}}, "notes_on_the_results": {"notes": ["DFT reaches this structure both by itself and after a learned potential has taken the relaxation's first steps. No distortion of lower symmetry was looked for, except any that an order of spins or orbitals brings, so the crystal may be unstable against one.", "Its volume ends 5% smaller than in the measured structure from which it began.", "Through its 5 O, Zn shares corners with 2 Zn (Zn–O–Zn 155°). That count leaves out C.", "The relaxed crystal is itself among the listed phases, and the Materials Project or the COD lists a sample in its space group.", "No moments survive from a start with parallel spins.", "The band gap is indirect, from the zone-boundary point k = (0, 0.5, 0) to Γ. The least direct gap lies at Γ. Here k is in the reciprocal axes of the conventional cell."]}, "run_times": {"relaxation_and_ground_state": ["The learned potential PET-MAD, first guess at the structure, which DFT may not use (64 atoms): 33 s on 4 vCPUs (Intel Xeon).", "r²SCAN+rVV10 single point, 3 runs (64 atoms): from 13 s (16 k-points, spin-polarised) to 14 s (60 k-points) on 16 vCPUs (AMD EPYC), summing to 41 s.", "r²SCAN+rVV10 relaxation, 2 runs (64 atoms): 17 s (12 k-points, 8 steps) and 27 s (16 k-points, 10 steps) on 16 vCPUs (AMD EPYC).", "r²SCAN+rVV10 single point with band energies, 2 runs (64 atoms, 16 k-points): 15 s (bands at 21 k-points) and 26 s (bands at 55 k-points) on 16 vCPUs (AMD EPYC).", "Together these used 36 vCPU-minutes."]}}